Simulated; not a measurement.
{"formula": "Ag2In8Sn3", "space_group": "C2/m", "property": "Mössbauer parameters", "of": {"nucleus": "119Sn"}, "method": {"name": "r²SCAN", "program": "dft", "known_error": "In our tests its isomer shifts missed 27 measured ones by 0.12 mm/s on average, and its splittings were typically a quarter off, and too large for tin(II)."}, "notes": ["The parameters are for atoms at rest. Velocities are for the γ ray of 23.87 keV. The splitting has the sign of eQVzz, for the excited level's tabulated quadrupole moment Q of −132 mb (Stone, IAEA, INDC(NDS)-0833, 2021). A site's number counts its element's sites in the structure's order.", "The isomer shift is against CaSnO₃ or SnO₂, from the density at the nucleus by a straight line that is fitted to the measured shifts of 27 sites. How well it ranks similar crystals hasn't been tested.", "Spin–orbit coupling is left out, which can move the gradients at and beside In and Sn. In our tests it moved some heavy elements' by next to nothing, and Bi's in Bi₂Se₃ by over half.", "The remaining notes are on the crystal's structure and ground state.", "r²SCAN puts grey tin, the reference for Sn, about 0.1 eV per atom too far below white tin, the metal (against the real difference in Mehl et al., arXiv:2010.07168). So a metal's formation energy can be about 0.1 eV too high for each Sn atom, as our fit to measured intermetallics also finds, with a wide scatter. That changes its energy above the hull only where elemental Sn is a competing phase."], "structure": {"cell": {"a": 15.719, "b": 8.789, "c": 5.293, "beta": 108.32}, "sites": [["Ag", "4i", 0.2206, 0, 0.1298], ["In", "4i", 0.1577, 0, 0.5641], ["In", "4i", 0.3856, 0, 0.5501], ["In", "8j", 0.1504, 0.3014, 0.0225], ["Sn", "2a", 0, 0, 0], ["Sn", "4h", 0, 0.2299, 0.5]], "relaxed_in": "r²SCAN", "starting_structure": "a calculated one from the Alexandria database"}, "values": {"sites": {"Sn1": {"isomer_shift_mm_per_s": 3.02, "quadrupole_splitting_mm_per_s": 0.23, "Vzz_1e21_V_per_m2": -2.5, "asymmetry": 0.76, "Vzz_axis": "towards a neighbouring In"}, "Sn2": {"isomer_shift_mm_per_s": 2.38, "quadrupole_splitting_mm_per_s": -0.5, "Vzz_1e21_V_per_m2": 5.77, "asymmetry": 0.52, "Vzz_axis": "at 71° to its shortest bond (to In)"}}, "mean_isomer_shift_mm_per_s": 2.6}, "ground_state": {"method": "r²SCAN", "program": "dft", "energy_above_hull_meV_per_atom": 92, "magnetic_order": "none"}, "notes_on_the_results": {"notes": ["By Löwdin's projections, Sn1's valence shell holds 1.68 s and 2.17 p electrons, of which the p orbital along the axis of Vzz holds 0.74 electrons, and the two across it 0.71 each on average; Sn2's valence shell holds 1.43 s and 2.59 p electrons, of which the p orbital along the axis of Vzz holds 0.83 electrons, and the two across it 0.88 each on average. These counts move charge from anions to cations, so they compare only between sites with like neighbours, and to about 0.03 electron. In our tests an imbalance of under 0.2 electron followed the gradient poorly. In a few test crystals an s electron was worth about +3.6 mm/s of shift, and a p electron −0.4."]}, "run_times": {"this_property": ["r²SCAN single point with electric field gradients, 2 runs (13 atoms): 28 s (288 k-points) and 36 s (540 k-points) on 16 vCPUs (Intel Xeon).", "r²SCAN single point (13 atoms, 288 k-points): 43 s on 16 vCPUs (Intel Xeon).", "Together these used 29 vCPU-minutes."]}}